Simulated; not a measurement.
{"formula": "TcC4H6S4", "space_group": "C2/m", "property": "effective masses", "method": {"name": "r²SCAN+rVV10 without spin–orbit coupling or phonons, as the bare bands' conductivity masses, averaged over each edge's carriers at 300 K", "program": "The DFT code and BoltzTraP2 26.3.1"}, "notes": ["A carrier's mass is the harmonic mean over directions.", "The distance to the next band is the least at one k-point, among the states within 0.1 eV of the edge.", "Coordinates of k are in the reciprocal axes of the conventional cell."], "caution": "Some of these results are doubtful; see the notes after them.", "values": {"electron_mass_mₑ": 5.4, "electron_masses_by_direction_mₑ": {"at 11° from the normal to the ab plane": 2.8, "along b": 8.1, "at 11° from a": 14}, "electron_density_of_states_mass_mₑ": 6.9, "effective_density_of_conduction_states_at_300_K_per_cm3": 4.5e+20, "conduction_bottom_at": "zone-boundary point k = (1, 0, −0.5)", "distance_to_the_next_conduction_band_eV": 0.34, "hole_mass_mₑ": 5.9, "hole_masses_by_direction_mₑ": {"at 5° from c": 3.4, "along b": 7.2, "at 5° from the normal to the bc plane": 12}, "hole_density_of_states_mass_mₑ": 8.1, "effective_density_of_valence_states_at_300_K_per_cm3": 5.8e+20, "valence_top_at": "zone-boundary point k = (0.5, 0.5, −0.5)", "distance_to_the_next_valence_band_eV": 0.02}, "structure": {"cell": {"a": 14.106, "b": 7.622, "c": 8.957, "beta": 126.62}, "sites": [["Tc", "4i", 0.1008, 0, 0.162], ["C", "4i", 0.3213, 0, 0.6089], ["C", "4i", 0.3791, 0, 0.5313], ["C", "8j", 0.123, 0.099, 0.8091], ["H", "4i", 0.3667, 0, 0.7583], ["H", "4i", 0.4749, 0, 0.6139], ["H", "8j", 0.0714, 0.1532, 0.6687], ["H", "8j", 0.2121, 0.1524, 0.8842], ["S", "4i", 0.1702, 0, 0.4691], ["S", "4i", 0.2996, 0, 0.2933], ["S", "8j", 0.0576, 0.1914, 0.9177]], "relaxed_in": "r²SCAN+rVV10", "starting_structure": "a measured one from the Crystallography Open Database"}, "ground_state": {"method": "r²SCAN+rVV10", "program": "dft", "energy_above_hull_meV_per_atom": 132, "magnetic_order": "none"}, "notes_on_the_results": {"notes": ["HSE06 puts the valence top at zone-boundary point k = (1, 0, 0), so the holes' masses may differ from these.", "The remaining notes are on the crystal's structure and ground state.", "Its volume ends 8% smaller and its cell's b ends 8% shorter than in the measured structure from which it began. The calculation leaves out thermal and zero-point expansion.", "In our tests on crystals of molecules, so narrow a gap in r²SCAN+rVV10 was typically 25 to 40% narrower than HSE06's."], "on_the_method": {"known_error": "We have no test on crystals of molecules or on bands as narrow as its electrons' and holes', whose masses depend strongly on the functional, and whose real carriers often hop as small polarons."}}, "run_times": {"this_property": ["r²SCAN+rVV10 single point with band energies, 6 runs (30 atoms, 3×3×3 k-mesh): from 6 s (bands at 44 k-points) to 28 s (bands at 320 k-points) on 16 vCPUs (AMD EPYC), summing to 95 s.", "BoltzTraP2, band interpolation and Boltzmann transport (30 atoms, 6 bands, 408 irreducible k-points): 8 s on 4 vCPUs (AMD EPYC).", "Together these used 26 vCPU-minutes."]}}